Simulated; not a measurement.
{"material": "amorphous Ga₀.₈Ti₀.₂O₁.₆ on 4H-SiC", "family": "amorphous insulators on GaN and silicon carbide", "design": {"channel": "4H-SiC", "host": "Ga", "guest": "Ti", "share": 0.2, "nitrogen": 0}, "what": "one cell of amorphous Ga₀.₈Ti₀.₂O₁.₆", "formula": "Ga36Ti9O72", "method": "Quenched from the melt with the learned potential PET-MAD, which also gave the vibrations, and relaxed with its cell in r²SCAN (our DFT code). The gap with vibrations is from one snapshot, so its difference from the gap at rest is noisy. A gap is at Γ. It passes over one filled level for every 20 anions, and up to as many empty ones that are spread over fewer than ten atoms. The optical permittivity is from r²SCAN in VASP.", "check_against_measurements": {"summary": "Barriers for holes were compared with 18 photoemission values from three groups, mostly of simple oxides on GaN. A change of insulator within one group's values was 0.63 eV off, against 1.03 eV for predicting no change, but among the metal oxides alone it was hardly better than predicting no change. Barriers for electrons failed the same check (1.6 eV off, no better than no change), and oxynitrides, the interface's own dipole and the other properties are unchecked.", "properties": {"barrier for holes": {"bar": "missed, with an error in a change of 0.63 eV, where 0.5 was allowed and predicting no change gives 1.03", "least_change_taken_as_resolved": "0.65 eV"}}, "failed": {"barrier for electrons": "an error in a change of 1.63 eV, against a bar of 0.50 and 1.60 for predicting no change"}}, "known_limit": "Against 12 measured cases on GaN and SiC, ten of this method's conduction edges were within about 0.8 eV, as often high as low. MgO's was about 3 eV too low, and that of an oxide of Al and Ti 1.5 eV too high. So a change in the barrier for electrons between insulators was no better than predicting none.", "caveats": ["By our own rule, a cell is partly crystallised if its cations' strongest Bragg peak is over half a perfect crystal's. Glassy ones have 0.15 to 0.4 of it, and some lie between.", "The hybrid's gaps of these glasses can miss those of real films by about 2 eV either way. Silica's is 9.9 eV against a measured 8.9 (Afanas'ev and Stesmans, 2000), and MgO's barriers on GaN are 2.3 eV for holes and 0.1 for electrons, against a measured 1.2 and 2.8 (Supardan and colleagues, 2019)."], "quench_ps": 15.3, "partly_crystallised": false, "density_g_cm3": 4.634, "optical_permittivity_zz": 3.729, "gap_ev": {"r2scan": 3.062, "hse06": 4.216, "dielectric_dependent_pbe0": 5.144, "dielectric_dependent_pbe0_with_vibrations": 4.776}, "cations": {"Ga": {"anions_around": 4.444, "median_bond_angstrom": 1.885}, "Ti": {"anions_around": 5.444, "median_bond_angstrom": 1.936}}, "largest_force_left_ev_angstrom": 0.05, "structure_from_learned_potential": {"lattice_angstrom": [[11.354, 0.0, 0.0], [0.0, 11.354, 0.0], [0.0, 0.0, 11.354]], "sites_fractional": [["O", 0.4736, 0.2686, 0.8697], ["Ga", 0.3951, 0.2167, 0.2981], ["O", 0.5399, 0.752, 0.7151], ["O", 0.3472, 0.0928, 0.2035], ["Ga", 0.5688, 0.8071, 0.075], ["O", 0.7945, 0.8847, 0.833], ["Ga", 0.3226, 0.2049, 0.8569], ["O", 0.6025, 0.7937, 0.916], ["O", 0.2818, 0.1139, 0.4434], ["Ga", 0.655, 0.3118, 0.1969], ["O", 0.2766, 0.8459, 0.8787], ["O", 0.2371, 0.7013, 0.6333], ["O", 0.9147, 0.7921, 0.6321], ["O", 0.1162, 0.3311, 0.4975], ["O", 0.3554, 0.0866, 0.9641], ["O", 0.2039, 0.3097, 0.8976], ["O", 0.0216, 0.693, 0.202], ["O", 0.7622, 0.5711, 0.99], ["Ga", 0.8604, 0.6561, 0.5438], ["Ga", 0.0641, 0.2191, 0.9248], ["O", 0.8112, 0.5248, 0.2424], ["O", 0.6648, 0.9134, 0.3366], ["O", 0.7264, 0.6337, 0.637], ["O", 0.9693, 0.4724, 0.0333], ["O", 0.4469, 0.0014, 0.5417], ["Ga", 0.8513, 0.9442, 0.6063], ["Ti", 0.8409, 0.444, 0.9397], ["O", 0.5399, 0.0102, 0.793], ["Ga", 0.6558, 0.7468, 0.3491], ["Ga", 0.2334, 0.9779, 0.9615], ["O", 0.0332, 0.6573, 0.4978], ["Ga", 0.9842, 0.4026, 0.4286], ["O", 0.6209, 0.1219, 0.9883], ["Ga", 0.478, 0.0901, 0.0827], ["Ga", 0.5426, 0.4037, 0.9524], ["O", 0.8688, 0.0775, 0.0266], ["O", 0.191, 0.908, 0.1061], ["Ga", 0.3235, 0.9339, 0.2136], ["O", 0.5846, 0.5194, 0.8261], ["Ti", 0.51, 0.6646, 0.8504], ["O", 0.7985, 0.2822, 0.118], ["O", 0.3005, 0.8629, 0.3508], ["O", 0.6607, 0.4059, 0.5691], ["Ga", 0.5757, 0.6714, 0.5663], ["O", 0.66, 0.1224, 0.4673], ["Ga", 0.6009, 0.9618, 0.4879], ["O", 0.9473, 0.9021, 0.2468], ["Ga", 0.1613, 0.2101, 0.3894], ["O", 0.469, 0.5541, 0.5912], ["Ga", 0.0422, 0.8373, 0.1219], ["Ga", 0.3377, 0.5841, 0.0653], ["O", 0.9213, 0.2835, 0.3381], ["O", 0.1999, 0.9294, 0.6152], ["O", 0.0745, 0.1024, 0.5331], ["O", 0.5519, 0.7979, 0.4718], ["Ga", 0.9653, 0.5342, 0.1811], ["Ga", 0.3964, 0.1579, 0.5655], ["O", 0.6962, 0.3457, 0.9319], ["O", 0.2036, 0.6007, 0.9445], ["O", 0.075, 0.7472, 0.7668], ["O", 0.0483, 0.2229, 0.0875], ["O", 0.6821, 0.3293, 0.3559], ["Ga", 0.8142, 0.1713, 0.4305], ["Ti", 0.5846, 0.1559, 0.7975], ["O", 0.4544, 0.6809, 0.0136], ["O", 0.0616, 0.4744, 0.3006], ["O", 0.3852, 0.4511, 0.9784], ["Ti", 0.2299, 0.7133, 0.8199], ["O", 0.4635, 0.9238, 0.1184], ["O", 0.2857, 0.5772, 0.2087], ["Ga", 0.6937, 0.5674, 0.1377], ["Ga", 0.9787, 0.7525, 0.35], ["Ga", 0.6007, 0.2696, 0.5082], ["O", 0.2752, 0.1842, 0.6865], ["O", 0.5286, 0.2104, 0.6531], ["O", 0.9687, 0.8495, 0.9775], ["O", 0.8256, 0.7387, 0.4036], ["O", 0.237, 0.4433, 0.7056], ["O", 0.2664, 0.5197, 0.4603], ["Ga", 0.8205, 0.9285, 0.9861], ["Ga", 0.8733, 0.2689, 0.7235], ["Ga", 0.7265, 0.4722, 0.4172], ["Ti", 0.9363, 0.201, 0.193], ["O", 0.972, 0.9854, 0.7168], ["O", 0.6303, 0.5976, 0.4136], ["O", 0.1389, 0.0753, 0.8708], ["Ti", 0.0958, 0.7728, 0.5898], ["O", 0.6948, 0.9293, 0.6232], ["O", 0.0699, 0.1149, 0.2935], ["O", 0.6227, 0.7027, 0.1915], ["O", 0.871, 0.4975, 0.4897], ["O", 0.449, 0.264, 0.4456], ["O", 0.8585, 0.2555, 0.5644], ["O", 0.0441, 0.231, 0.7302], ["Ga", 0.1599, 0.3111, 0.653], ["Ga", 0.0184, 0.0036, 0.395], ["Ga", 0.6334, 0.8781, 0.7718], ["Ga", 0.9498, 0.8392, 0.806], ["O", 0.0714, 0.8587, 0.4393], ["O", 0.816, 0.1078, 0.2659], ["O", 0.8728, 0.0131, 0.4641], ["O", 0.9111, 0.2746, 0.8983], ["O", 0.7224, 0.8933, 0.104], ["O", 0.7489, 0.1661, 0.7909], ["O", 0.8391, 0.4376, 0.7658], ["Ga", 0.2623, 0.4626, 0.8705], ["Ga", 0.2285, 0.4732, 0.311], ["O", 0.5887, 0.442, 0.1179], ["O", 0.5239, 0.2157, 0.1882], ["Ga", 0.7844, 0.9547, 0.2422], ["Ti", 0.7674, 0.1923, 0.9702], ["Ga", 0.3033, 0.9485, 0.4825], ["Ga", 0.6959, 0.4866, 0.7033], ["Ti", 0.1123, 0.061, 0.6764], ["Ti", 0.3166, 0.5573, 0.5996], ["O", 0.3619, 0.6154, 0.793], ["O", 0.2577, 0.3105, 0.2954]]}, "structure_after_r2scan": {"lattice_angstrom": [[11.362, -0.028, -0.057], [-0.028, 11.631, -0.184], [-0.057, -0.184, 11.101]], "sites_fractional": [["O", 0.4747, 0.2656, 0.8759], ["Ga", 0.3969, 0.2236, 0.2909], ["O", 0.5422, 0.7499, 0.7144], ["O", 0.3532, 0.0926, 0.205], ["Ga", 0.5746, 0.8117, 0.0779], ["O", 0.7939, 0.8915, 0.8336], ["Ga", 0.3236, 0.2066, 0.8613], ["O", 0.6048, 0.7931, 0.9163], ["O", 0.2755, 0.1121, 0.4469], ["Ga", 0.6529, 0.3183, 0.1928], ["O", 0.2739, 0.8468, 0.8803], ["O", 0.2341, 0.7005, 0.6324], ["O", 0.9117, 0.7924, 0.6328], ["O", 0.112, 0.3244, 0.4963], ["O", 0.356, 0.0858, 0.9612], ["O", 0.2058, 0.3093, 0.9069], ["O", 0.0243, 0.6936, 0.1983], ["O", 0.7644, 0.5688, 0.9863], ["Ga", 0.8606, 0.6547, 0.5418], ["Ga", 0.0642, 0.2224, 0.9259], ["O", 0.8162, 0.5256, 0.2384], ["O", 0.6634, 0.9099, 0.3384], ["O", 0.7277, 0.6303, 0.6373], ["O", 0.9754, 0.4724, 0.0265], ["O", 0.4453, 0.0035, 0.5378], ["Ga", 0.8498, 0.9409, 0.6058], ["Ti", 0.8419, 0.4425, 0.9379], ["O", 0.5401, 0.0084, 0.7912], ["Ga", 0.6583, 0.7456, 0.3514], ["Ga", 0.2319, 0.9808, 0.9607], ["O", 0.0306, 0.6623, 0.4931], ["Ga", 0.9836, 0.4009, 0.4256], ["O", 0.6243, 0.121, 0.9877], ["Ga", 0.4811, 0.0903, 0.0794], ["Ga", 0.5434, 0.4045, 0.9487], ["O", 0.8741, 0.0843, 0.0293], ["O", 0.1914, 0.9121, 0.1068], ["Ga", 0.3287, 0.9377, 0.2122], ["O", 0.5831, 0.5198, 0.8259], ["Ti", 0.5106, 0.6649, 0.8502], ["O", 0.7968, 0.28, 0.1206], ["O", 0.3005, 0.8662, 0.347], ["O", 0.6552, 0.4062, 0.5714], ["Ga", 0.5737, 0.6685, 0.5636], ["O", 0.6577, 0.1207, 0.466], ["Ga", 0.597, 0.96, 0.488], ["O", 0.9475, 0.8994, 0.2482], ["Ga", 0.1615, 0.2072, 0.3842], ["O", 0.4639, 0.5558, 0.5833], ["Ga", 0.0456, 0.8364, 0.123], ["Ga", 0.3437, 0.5876, 0.0673], ["O", 0.9208, 0.28, 0.3371], ["O", 0.2003, 0.9303, 0.6203], ["O", 0.0707, 0.0988, 0.5362], ["O", 0.5518, 0.7942, 0.4723], ["Ga", 0.9684, 0.5354, 0.1782], ["Ga", 0.3962, 0.1577, 0.5634], ["O", 0.6965, 0.3443, 0.9312], ["O", 0.206, 0.6021, 0.9468], ["O", 0.0742, 0.7479, 0.768], ["O", 0.0482, 0.2309, 0.0912], ["O", 0.6782, 0.3302, 0.3555], ["Ga", 0.8129, 0.1641, 0.4309], ["Ti", 0.5841, 0.1518, 0.7984], ["O", 0.4546, 0.687, 0.0158], ["O", 0.0611, 0.4716, 0.298], ["O", 0.3882, 0.4581, 0.9731], ["Ti", 0.2294, 0.7133, 0.8225], ["O", 0.4685, 0.9277, 0.1167], ["O", 0.291, 0.5674, 0.2113], ["Ga", 0.6972, 0.5696, 0.137], ["Ga", 0.978, 0.7539, 0.3492], ["Ga", 0.6021, 0.2669, 0.5082], ["O", 0.2769, 0.1869, 0.6897], ["O", 0.5294, 0.2091, 0.6538], ["O", 0.9692, 0.855, 0.9782], ["O", 0.8251, 0.7386, 0.403], ["O", 0.2332, 0.4419, 0.7093], ["O", 0.2555, 0.512, 0.4644], ["Ga", 0.8249, 0.9375, 0.9897], ["Ga", 0.8727, 0.2665, 0.7243], ["Ga", 0.7221, 0.4692, 0.4246], ["Ti", 0.9357, 0.1957, 0.1919], ["O", 0.9734, 0.9822, 0.7182], ["O", 0.6337, 0.5962, 0.4106], ["O", 0.138, 0.0786, 0.8733], ["Ti", 0.0966, 0.7751, 0.591], ["O", 0.6935, 0.9293, 0.6226], ["O", 0.0666, 0.1095, 0.2911], ["O", 0.6299, 0.7057, 0.1887], ["O", 0.8721, 0.4961, 0.4907], ["O", 0.4487, 0.2612, 0.4449], ["O", 0.8532, 0.2553, 0.5633], ["O", 0.0454, 0.2307, 0.7334], ["Ga", 0.161, 0.307, 0.6532], ["Ga", 0.02, 0.0018, 0.3966], ["Ga", 0.6326, 0.8777, 0.7728], ["Ga", 0.9474, 0.8391, 0.8054], ["O", 0.0726, 0.86, 0.4406], ["O", 0.8128, 0.105, 0.2661], ["O", 0.8712, 0.0087, 0.4626], ["O", 0.9095, 0.2744, 0.8991], ["O", 0.725, 0.8986, 0.1047], ["O", 0.7476, 0.1646, 0.7886], ["O", 0.8408, 0.4349, 0.7641], ["Ga", 0.2543, 0.4593, 0.877], ["Ga", 0.2264, 0.4668, 0.3081], ["O", 0.59, 0.4473, 0.1176], ["O", 0.5197, 0.2262, 0.1775], ["Ga", 0.7859, 0.9533, 0.2508], ["Ti", 0.7687, 0.1939, 0.971], ["Ga", 0.2983, 0.9513, 0.4836], ["Ga", 0.6982, 0.4895, 0.7061], ["Ti", 0.1109, 0.0594, 0.6809], ["Ti", 0.313, 0.5563, 0.6037], ["O", 0.3623, 0.6216, 0.7894], ["O", 0.256, 0.3072, 0.2921]]}, "run_times": ["r²SCAN and HSE06 on the channel's crystal in our DFT code (8 atoms): 8 s on 16 vCPUs (Intel Xeon).", "melt, quench and vibrations of the glass with PET-MAD, 6 runs (117 atoms): 940 to 2,335 s each on 4 vCPUs (AMD EPYC, Intel Xeon).", "r²SCAN relaxation of the glass in our DFT code, 6 runs (117 atoms): 275 to 607 s each on 16 vCPUs (Intel Xeon).", "levels of the glass in our DFT code, once with HSE06 and twice with dielectric-dependent PBE0, 6 runs (117 atoms): 354 to 518 s each on 16 vCPUs (AMD EPYC, Intel Xeon).", "melt and quench of the insulator on the channel with PET-MAD, 10 runs (284 atoms): 1,188 to 1,996 s each on 16 vCPUs (AMD EPYC).", "r²SCAN relaxation of the stack in our DFT code, 10 runs (380 atoms): 210 to 514 s each on 16 vCPUs (Intel Xeon)."]}